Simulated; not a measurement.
{"formula": "LaInTeO6", "space_group": "P-31c", "property": "electric field gradients and quadrupole couplings", "method": {"name": "r²SCAN", "program": "dft", "known_error": "In our tests on 74 crystals, 83 quadrupole couplings of various elements lay typically 10% from the measured ones, and within 25% four times in five, though small ones can be far off."}, "notes": ["The gradients are for atoms at rest. Vzz is the tensor's principal value of largest size. A coupling is the size of eQVzz/h, for the isotope's tabulated quadrupole moment Q (Stone, IAEA, INDC(NDS)-0833, 2021).", "Spin–orbit coupling is left out, which can move the gradients at and beside In and Te. In our tests it moved some heavy elements' by next to nothing, and Bi's in Bi₂Se₃ by over half.", "The remaining notes are on the crystal's structure and ground state.", "The gap in r²SCAN is typically 20 to 30% too narrow, by our tests."], "structure": {"cell": {"a": 5.41, "c": 10.24}, "sites": [["La", "2b", 0, 0, 0], ["In", "2c", "1/3", "2/3", 0.25], ["Te", "2d", "2/3", "1/3", 0.25], ["O", "12i", 0.0322, 0.381, 0.6424]], "relaxed_in": "r²SCAN", "starting_structure": "a calculated one from the Alexandria database"}, "values": {"sites": {"La": {"Vzz_1e21_V_per_m2": -5.37, "asymmetry": 0.0, "isotope": "139La", "quadrupole_coupling_size_MHz": 26.8, "highest_NQR_line_MHz": 5.74}, "In": {"Vzz_1e21_V_per_m2": 6.73, "asymmetry": 0.0, "Vzz_axis": "along c", "isotope": "115In", "quadrupole_coupling_size_MHz": 126, "highest_NQR_line_MHz": 20.9}, "Te": {"Vzz_1e21_V_per_m2": 1.96, "asymmetry": 0.0}, "O": {"Vzz_1e21_V_per_m2": 10.1, "asymmetry": 0.61, "isotope": "17O", "quadrupole_coupling_size_MHz": 6.24, "highest_NQR_line_MHz": 1.76}}}, "ground_state": {"method": "r²SCAN", "program": "dft", "energy_above_hull_meV_per_atom": 11, "magnetic_order": "none"}, "notes_on_the_results": {"notes": ["By Löwdin's projections, In's p orbital along the axis of Vzz holds 0.38 electrons, and the two across it 0.41 each on average. These counts move charge from anions to cations, so they compare only between sites with like neighbours, and to about 0.03 electron. In our tests an imbalance of under 0.2 electron followed the gradient poorly."]}, "run_times": {"this_property": ["r²SCAN single point with electric field gradients (18 atoms, 196 k-points): 18 s on 4 vCPUs (AMD EPYC).", "r²SCAN single point (18 atoms, 196 k-points): 20 s on 4 vCPUs (AMD EPYC).", "Together these used 2.5 vCPU-minutes."]}}